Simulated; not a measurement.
{"formula": "Fe(H2PO4)2·2H2O", "space_group": "P2_1/c", "property": "Bader charges", "method": {"name": "r²SCAN+U+rVV10 (U = 2.5 eV on Fe), with Bader's analysis of the density", "program": "our DFT code", "known_error": "In our tests on over 100 crystals, our DFT code's and VASP's mean charges of an element differed by 0.01 e in the median, and by about 0.3 e at most, in perchlorates, where our DFT code's match a calculation with all the electrons."}, "notes": ["Sites are numbered by element in the order of the structure's list, and are given only where an element's atoms differ by 0.05 e or more.", "A Bader charge is not an oxidation state: in a salt it's usually smaller, and in an alloy it also counts how the atoms share the space.", "Our own script averages the atoms' charges, and gives any maximum of the density on a bond between two like atoms of a non-metal or metalloid to those atoms.", "The remaining notes are on the crystal's structure and ground state.", "In our tests on oxides, the gap in r²SCAN with a U missed measured ones by 0.5 eV on average, and was about as often too wide as too narrow.", "r²SCAN+U+rVV10 can choose the wrong magnetic order, or give one to a crystal that really has none."], "values": {"mean_charges_e": {"Fe": 1.57, "H": 0.66, "P": 3.88, "O": -1.46}, "charges_of_unlike_sites_e": {"O1": -1.54, "O2": -1.54, "O3": -1.48, "O4": -1.47, "O5": -1.27}, "mean_basin_volumes_Å3": {"Fe": 9.7, "H": 1.4, "P": 2.8, "O": 16.1}}, "structure": {"cell": {"a": 5.267, "b": 9.972, "c": 8.634, "beta": 124.17}, "sites": [["Fe", "2a", 0, 0, 0], ["H", "4e", 0.1207, 0.2226, 0.5043], ["H", "4e", 0.3978, 0.5757, 0.3321], ["H", "4e", 0.4067, 0.047, 0.7247], ["H", "4e", 0.4529, 0.61, 0.0988], ["P", "4e", 0.0938, 0.7157, 0.8419], ["O", "4e", 0.0248, 0.17, 0.8544], ["O", "4e", 0.1338, 0.6333, 0.369], ["O", "4e", 0.1386, 0.1675, 0.6092], ["O", "4e", 0.4063, 0.6422, 0.9761], ["O", "4e", 0.4799, 0.0357, 0.2114]], "relaxed_in": "r²SCAN+U+rVV10 (U = 2.5 eV on Fe)", "starting_structure": "a calculated one from the Materials Project"}, "ground_state": {"method": "r²SCAN+U+rVV10", "program": "our DFT code", "energy_above_hull_meV_per_atom": 0, "magnetic_order": "antiferromagnetic"}, "run_times": {"this_property": ["Our DFT code, r²SCAN+U+rVV10 single point with Bader charges (42 atoms, 108 k-points, spin-polarised): 73 s on 16 vCPUs (AMD EPYC)."]}}